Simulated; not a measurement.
{"formula": "Cs5GeP3", "space_group": "Pnma", "property": "band gap", "method": {"name": "HSE06, without phonons or spin–orbit coupling, but for the values that name the coupling", "program": "dft", "known_error": "In our tests on 150 semiconductors to which it gave 1 to 4 eV, HSE06 missed the measured gap by 0.3 eV on average, and was up to about 1 eV too narrow in ionic ones."}, "notes": ["HSE06's band edges were sought on its k-mesh, at points where the ground state's bands lie at or near their edges, and where its own levels pointed to a narrower gap. So a place that symmetry doesn't fix is usually taken from those bands, and is only rough.", "Coordinates of k are in the reciprocal axes of the conventional cell."], "values": {"band_gap_eV": 1.52, "gap_type": "indirect", "valence_top_at": "near k = (0, 0, 0.32)", "conduction_bottom_at": "near k = (0, 0.47, 0)", "least_direct_gap_eV": 1.74, "least_direct_gap_at": "near k = (0, 0.43, 0)", "band_gap_with_spin_orbit_eV": 1.52}, "structure": {"cell": {"a": 14.172, "b": 5.95, "c": 15.508}, "sites": [["Cs", "4c", 0.0468, 0.25, 0.1554], ["Cs", "4c", 0.0627, 0.25, 0.4517], ["Cs", "4c", 0.1202, 0.25, 0.6876], ["Cs", "4c", 0.2762, 0.25, 0.2954], ["Cs", "4c", 0.3546, 0.25, 0.5508], ["Ge", "4c", 0.261, 0.25, 0.9348], ["P", "4c", 0.103, 0.25, 0.9139], ["P", "4c", 0.3084, 0.25, 0.0739], ["P", "4c", 0.3663, 0.25, 0.8241]], "relaxed_in": "r²SCAN+rVV10", "starting_structure": "a measured one from the Crystallography Open Database"}, "ground_state": {"method": "r²SCAN+rVV10", "program": "dft", "energy_above_hull_meV_per_atom": 0, "band_gap_eV": 1.07, "magnetic_order": "none"}, "notes_on_the_results": {"notes": ["Spin–orbit coupling doesn't change the gap in r²SCAN on this structure, and so is taken not to change HSE06's."]}, "run_times": {"this_property": ["HSE06 single point with band energies (36 atoms, 4 k-points, bands at 9 k-points): 55 s on 32 vCPUs (AMD EPYC).", "r²SCAN single point (36 atoms, 8 k-points): 20 s on 4 vCPUs (AMD EPYC).", "r²SCAN single point (36 atoms, 32 k-points): 16 s on 16 vCPUs (AMD EPYC).", "r²SCAN single point with band energies, 3 runs (36 atoms, 8 k-points): from 19 s (bands at 16 k-points) to 29 s (bands at 24 k-points) on 16 vCPUs (AMD EPYC), summing to 70 s.", "r²SCAN+SOC single point with band energies (36 atoms, 8 k-points, with a search for the band edges over many further k-points): 82 s on 16 vCPUs (AMD EPYC).", "Together these used 75 vCPU-minutes.", "Of these, the runs added for a study of the band edges with spin–orbit coupling (methods run: r²SCAN, r²SCAN+SOC) used 46 vCPU-minutes.", "A calculation may also rest on runs that weren't added for it."]}}